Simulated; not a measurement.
{"formula": "VCrPt14", "space_group": "P4/mmm", "property": "relaxed structure and formation energy", "method": {"name": "r²SCAN", "program": "our DFT code", "known_error": "On magnetic metals in our tests, it missed measured formation enthalpies by 0.08 eV per atom and volumes by 2% on average. Its competing phases and elements may have used any of our builds. Put on one zero, their energies agreed within 0.13 meV per atom in nine of ten, but about one magnetic run in fifty ended in another state."}, "notes": ["A learned potential took the relaxation's first steps, and DFT finished it. No distortion of lower symmetry was looked for, except any that an order of spins or orbitals brings, so the crystal may be unstable against one.", "The values with spin–orbit coupling rest on a further run, with no atom moved and the spins started along c. All the others leave it out. In our tests on six compounds, our DFT code and VASP differed by 0.01 eV per atom on average in the coupling's effect on the formation energy.", "The hull is built from a list of measured and predicted phases of these elements, in the same method. Most of those were relaxed by a learned potential and then loosely by DFT, which in a few left the potential's cell as it was.", "In our tests the cohesive energies of 22 transition metals missed by 0.4 eV per atom on average, and a compound carries its elements' errors in proportion.", "The states at the Fermi level are averaged over about 0.1 eV.", "A label such as Pt1 counts that element's sites, in the structure's order.", "The formation energy is relative to bcc V, antiferromagnetic bcc Cr and fcc Pt.", "Our list of phases has no other structure of this formula, so none was compared.", "r²SCAN puts the magnetic metals Cr, Fe and Co too low in energy beside many of their compounds, so one that has been made can seem unstable, most of all where that element is among its competing phases. In our tests, the formation energies of CoSb, Co₂P, Zr₂Co, HfCo₂, FeGe, FeSi and Cr₃Si lay about 0.1 to 0.2 eV per atom above measured ones, but those of Pt's alloys with Cr or Fe (CrPt₃, FePt, FePt₃ and Fe₃Pt) lay about as far below.", "r²SCAN can give a metal moments that are too large, or that the real one lacks, and can choose the wrong order."], "caution": "Some of these results are doubtful; see the notes after them.", "values": {"formation_energy_eV_per_atom": -0.242, "energy_above_hull_meV_per_atom": 15, "cohesive_energy_eV_per_atom": 5.72, "band_gap_eV": 0.0, "states_at_fermi_level_per_eV_per_atom": 1.16, "unenhanced_sommerfeld_coefficient_mJ_per_K2_per_mol_of_atoms": 2.73, "density_g_per_cm3": 19.59, "volume_Å3_per_atom": 15.01, "magnetic_order": "antiferromagnetic", "kind_of_order_is_decided_in_this_method": false, "net_moment_μB_per_formula_unit": 0.0, "formation_energy_with_spin_orbit_eV_per_atom": -0.228, "band_gap_with_spin_orbit_eV": 0.0, "states_at_fermi_level_with_spin_orbit_per_eV_per_atom": 1.15, "dimensions_of_bonding": 3, "is_polar": false, "nearest_neighbours_Å": {"Pt–Pt": 2.72, "V–Pt": 2.72, "Cr–Pt": 2.73}, "neighbours": {"V": "12 Pt (8 at 2.72 and 4 at 2.76 Å) [cuboctahedron]", "Cr": "12 Pt (8 at 2.73 and 4 at 2.76 Å) [cuboctahedron]", "Pt1, Pt2 and Pt3": "12 Pt at 2.76 to 2.83 Å [cuboctahedron]", "Pt4": "8 Pt at 2.72 Å, 2 V at 2.76 Å and 2 Cr at 2.76 Å [cuboctahedron]", "Pt5": "1 V at 2.72 Å, 10 Pt at 2.72 to 2.83 Å and 1 Cr at 2.73 Å [cuboctahedron]"}, "shortest_distances_of_other_pairs_Å": {"V–Cr": 3.9}, "lowest_mixture_of_other_formulas": [{"formula": "VPt8", "space_group": "I4/mmm", "share_of_atoms": 0.562, "formation_energy_eV_per_atom": -0.294, "structure_is_from": "the Materials Project"}, {"formula": "CrPt5", "space_group": "Cmmm", "share_of_atoms": 0.25, "formation_energy_eV_per_atom": -0.239, "structure_is_from": "Alexandria"}, {"formula": "CrPt8", "space_group": "I4/mmm", "share_of_atoms": 0.188, "formation_energy_eV_per_atom": -0.17, "structure_is_by_analogy": true}], "energy_above_that_mixture_meV_per_atom": 15}, "structure": {"cell": {"a": 5.519, "c": 7.886}, "sites": [["V", "1a", 0, 0, 0], ["Cr", "1c", 0.5, 0.5, 0], ["Pt", "1b", 0, 0, 0.5], ["Pt", "1d", 0.5, 0.5, 0.5], ["Pt", "2e", 0, 0.5, 0.5], ["Pt", "2f", 0, 0.5, 0], ["Pt", "8r", 0.2492, 0.2492, 0.2408]], "relaxed_in": "r²SCAN", "before_relaxation": {"source": "a calculated one from the Alexandria database", "space_group": "P4/mmm", "cell": {"a": 5.588, "c": 7.837}, "sites": [["V", "1a", 0, 0, 0], ["Cr", "1c", 0.5, 0.5, 0], ["Pt", "1b", 0, 0, 0.5], ["Pt", "1d", 0.5, 0.5, 0.5], ["Pt", "2e", 0, 0.5, 0.5], ["Pt", "2f", 0, 0.5, 0], ["Pt", "8r", 0.2494, 0.2494, 0.2402]]}}, "notes_on_the_results": {"notes": ["The magnetic order is undecided, since the lowest states are too close to rank with confidence."]}, "run_times": {"relaxation_and_ground_state": ["The learned potential PET-OMat, first guess at the structure, which DFT may not use (16 atoms): 12 s on 4 vCPUs (AMD EPYC).", "Our DFT code, r²SCAN single point (16 atoms, 36 k-points, spin-polarised): 8.5 min on 4 vCPUs (Intel Xeon).", "Our DFT code, r²SCAN relaxation, 5 runs (spin-polarised): from 35 s (16 atoms, 150 k-points, 6 steps) to 8.6 min (32 atoms, 432 k-points, 4 steps) on 16 vCPUs, summing to 15 min.", "Our DFT code, r²SCAN single point, 3 runs (16 atoms, light settings): from 37 s (245 k-points) to 57 s (192 k-points, spin-polarised) on 4 vCPUs (Intel Xeon), summing to 2.4 min.", "Our DFT code, r²SCAN single point, 14 runs (spin-polarised): from 10 s (16 atoms, 245 k-points, light settings) to 6.0 min (32 atoms, 432 k-points) on 16 vCPUs, summing to 18 min.", "Our DFT code, r²SCAN single point with band energies (32 atoms, 432 k-points, bands at 69 k-points, spin-polarised): 2.3 min on 16 vCPUs (Intel Xeon).", "Our DFT code, r²SCAN single point with density of states (32 atoms, 36 k-points, 288-point k-mesh for the density of states, spin-polarised): 34 s on 16 vCPUs (Intel Xeon).", "Our DFT code, r²SCAN+SOC single point with density of states (32 atoms, 36 k-points, 288-point k-mesh for the density of states): 4.5 min on 16 vCPUs (Intel Xeon).", "Together these used 12 vCPU-hours."]}}